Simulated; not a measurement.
{"formula": "CaSnS3", "space_group": "R-3", "property": "infrared spectrum", "method": {"name": "r²SCAN, from the harmonic vibrations at Γ and the Born charges", "program": "dft", "known_error": "In our tests of r²SCAN on 200 measured infrared and Raman lines of 41 crystals, half of the frequencies were within 1.6% and nine in ten within 7%, soft ones worst, but no intensity was compared with a measurement."}, "notes": ["By symmetry, the optical modes are 5Ag + 5Eg, seen in Raman spectra alone; and 4Au + 4Eu, seen in infrared spectra alone.", "Only a few kinds of bond are examined in naming a mode's motion, so it may also stretch others.", "The lines are at their harmonic, transverse frequencies. Stability away from Γ wasn't calculated. Intensities are areas, averaged over directions and for a mole of the formula as it's written. A relative one has the largest as 100, and is null where symmetry forbids the line. Brackets give the direction of the field that is absorbed. Only the main shares of the kinetic energy are given.", "The values leave out spin–orbit coupling.", "The remaining notes are on the crystal's structure and ground state.", "The gap in r²SCAN is typically 20 to 30% too narrow, by our tests."], "structure": {"cell": {"a": 6.68, "c": 18.642}, "sites": [["Ca", "6c", 0, 0, 0.1431], ["Sn", "6c", 0, 0, 0.3421], ["S", "18f", 0.0166, 0.3812, 0.9214]], "relaxed_in": "r²SCAN", "starting_structure": "a calculated one from the Open Quantum Materials Database"}, "values": {"infrared_active_lines": 8, "strongest_line_cm-1": 250, "its_intensity_km_per_mol": 1141, "total_intensity_km_per_mol": 2434, "highest_polar_longitudinal_frequency_cm-1": 347, "lines": [{"frequency_cm-1": 86, "symmetry": "Ag", "relative_intensity": null, "raman_active": true, "kinetic_energy": "Sn 87%"}, {"frequency_cm-1": 116, "symmetry": "Ag", "relative_intensity": null, "raman_active": true, "kinetic_energy": "Ca 61%, S 35%"}, {"frequency_cm-1": 126, "symmetry": "Eg", "relative_intensity": null, "raman_active": true, "kinetic_energy": "Sn 42%, S 33%, Ca 26%"}, {"frequency_cm-1": 130, "symmetry": "Eu (⊥ c)", "relative_intensity": 12, "raman_active": false, "kinetic_energy": "Sn 35%, S 33%, Ca 32%"}, {"frequency_cm-1": 143, "symmetry": "Eg", "relative_intensity": null, "raman_active": true, "kinetic_energy": "S 68%, Sn 30%"}, {"frequency_cm-1": 148, "symmetry": "Au (∥ c)", "relative_intensity": 15, "raman_active": false, "kinetic_energy": "S 72%, Ca 27%"}, {"frequency_cm-1": 186, "symmetry": "Eu (⊥ c)", "relative_intensity": 25, "raman_active": false, "kinetic_energy": "S 60%, Ca 35%"}, {"frequency_cm-1": 203, "symmetry": "Eg", "relative_intensity": null, "raman_active": true, "kinetic_energy": "Ca 48%, S 31%, Sn 21%"}, {"frequency_cm-1": 212, "symmetry": "Ag", "relative_intensity": null, "raman_active": true, "kinetic_energy": "S 66%, Ca 32%"}, {"frequency_cm-1": 213, "symmetry": "Au (∥ c)", "relative_intensity": 11, "raman_active": false, "kinetic_energy": "Ca 55%, S 30%, Sn 16%"}, {"frequency_cm-1": 225, "symmetry": "Eg", "relative_intensity": null, "raman_active": true, "kinetic_energy": "S 77%, Ca 18%", "motion": "stretches Sn–S"}, {"frequency_cm-1": 250, "symmetry": "Eu (⊥ c)", "relative_intensity": 100, "raman_active": false, "kinetic_energy": "S 79%", "motion": "stretches Sn–S"}, {"frequency_cm-1": 269, "symmetry": "Au (∥ c)", "relative_intensity": 35, "raman_active": false, "kinetic_energy": "S 63%, Sn 37%", "motion": "stretches Sn–S"}, {"frequency_cm-1": 279, "symmetry": "Eu (⊥ c)", "relative_intensity": 12, "raman_active": false, "kinetic_energy": "S 90%", "motion": "stretches Sn–S"}, {"frequency_cm-1": 289, "symmetry": "Ag", "relative_intensity": null, "raman_active": true, "kinetic_energy": "S 89%", "motion": "stretches Sn–S"}, {"frequency_cm-1": 299, "symmetry": "Au (∥ c)", "relative_intensity": 4, "raman_active": false, "kinetic_energy": "S 98%", "motion": "stretches Sn–S"}, {"frequency_cm-1": 329, "symmetry": "Ag", "relative_intensity": null, "raman_active": true, "kinetic_energy": "S 100%", "motion": "stretches Sn–S"}, {"frequency_cm-1": 337, "symmetry": "Eg", "relative_intensity": null, "raman_active": true, "kinetic_energy": "S 91%", "motion": "stretches Sn–S"}]}, "ground_state": {"method": "r²SCAN", "program": "dft", "energy_above_hull_meV_per_atom": 66, "magnetic_order": "none"}, "notes_on_the_results": {"notes": ["The Born charges, as means over directions and each element's atoms, are 2.65 for Ca, 4.13 for Sn and −2.26 for S. A line's dipole needn't follow from the mean Born charges, since their principal values run from 3.21 to 4.60 for Sn and from −2.79 to −1.51 for S."]}, "run_times": {"this_property": ["r²SCAN DFPT Γ-point phonons, permittivity and Born charges with their ground state (10 atoms, 4×4×4 k-mesh, further k-points of its own for the field's response): 13 s on 16 vCPUs (AMD EPYC)."]}}